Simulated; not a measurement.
{"capacitor": "A film of polar (Pca2₁) ZrO₂ (001), 8 cation planes thick, at the polar bulk's lattice, between Ti-ended TiN(111) electrodes", "model": "It's a periodic stack at 0 K, which starts as one domain with abrupt, coherent interfaces, though the search may move their outermost anions. One slab of the electrode joins the film's top to the next image's bottom, which shorts the capacitor. The cell's area is 80.0 Å², each plane has 6 of the film's cations, and the electrodes are strained onto it. Unless a change is named, the film starts stoichiometric, with each face ending in half of a plane of O, one for each outermost cation. Polarisation is counted from the cubic fluorite's, with every O kept between its two planes of cations.", "method": "Plane-wave PAW DFT in VASP 6.6.1 at 520 eV, with 2 irreducible k-points, Gaussian smearing of 0.15 eV and no spin. For each face the learned potential PET-MAD proposed structures, from a basin-hopping search of the registry and the outermost atoms' places, at one orientation of the electrode. Where it found several low ones, they were ranked by three DFT steps each, in a film of 6 cation planes whose middle was held as in the bulk. The whole stack's atoms and its third cell vector were then relaxed in r²SCAN+rVV10, with PET-MAD proposing the steps. Every other method is a single point on that structure. A barrier is the distance from the Fermi level to the film's band edge, extrapolated to its outermost cations along the straight line of the electrostatic potential at its middle's atoms, whose slope is the field. In a polar (001) fluorite that line is fitted with a tail from each face, which falls to 31% a plane, so its field is the one that the middle would have without the faces' distortions. r²SCAN+rVV10's edges are those of a crystal that repeats the film's middle, on a Γ-centred mesh and without spin–orbit coupling. Each other method's edges are those, moved by its difference from r²SCAN+rVV10 in the bulk. r²SCAN+rVV10, PBEsol, LDA and RPBE, whose gaps are too small, are each self-consistent in the whole stack, as is TASK, whose gap is wider. The values with HSE06's edges keep r²SCAN+rVV10's potential and Fermi level in the stack. The polarisation is the Berry phase of the crystal that repeats the middle, and the displacement field adds the electrons' response to the film's field, by PBEsol's optical permittivity. A layer's offset is null where it lacks a fifth or more of the bulk's anions. A contact is a pair within 1.2 times the sum of its covalent radii, and isn't a bond where anions lie between two metals.", "known_errors": "These ideal interfaces miss our marks against measured ones, which are rough, oxidised and full of defects. Our 52 barriers with HSE06's edges are a mean of 0.6 eV (28%) off, counting three that we couldn't calculate as wholly wrong, and their changes between electrodes 0.47 eV (94%), with 71% of signs right. In GaN the Fermi level always came out too near the valence band, by up to 1.2 eV. In our own tests, HSE06 in the whole stack differed from its edges alone by a mean of 0.15 eV, and by up to 0.7 (25%). An electrode twice as thick moved two stacks' barriers by up to 0.07 eV (3%), and Quantum ESPRESSO matched VASP's PBEsol barriers to a mean of 0.01 eV (under 1%). The barriers' changes on switching also miss our mark. Eight are a mean of 0.7 eV (130%) from measured ones, which is worse than guessing no change. SrRuO₃'s screening length on BaTiO₃ is 2.1 and 3.4 times two measured ones. An electrode twice as thick moved two stacks' changes by 0.05 eV (14 and 10%). Faces of nearly the same energy can have very different barriers, and the search can miss a lower one. Between HfO₂, Hf₀.₅Zr₀.₅O₂ and ZrO₂ on one electrode, beyond the usual shift between those films, 30% of the barriers differed by over 0.25 eV (14% of their mean), and the worst by 2.5 eV, which can reverse the change on switching. So such a difference may come from the face that was found, and not from the film or electrode.", "numerical_checks": "The relaxation took 9 DFT points, and left a largest force of 0.033 eV/Å. With the faces' tails fitted, r²SCAN+rVV10's voltage across the film, as the top's barrier less the bottom's, is -0.58 V, where a plain line gives -0.62. A single point with spin ended with moments of up to 0.29 µB, on Ti, and an energy 0.093 eV a cell lower. A finer k-mesh moves PBEsol's barriers by up to 0.002 eV (0.1% of its gap), and the voltage across the film from -0.441 to -0.444 V (by 1%). Spin moves r²SCAN+rVV10's barriers by up to 0.044 eV (1.0% of its gap), and the voltage across the film from -0.577 to -0.524 V (by 9%).", "doubts": ["Some of these results are doubtful; see the notes after them."], "the_film's_bulk": {"lattice": "stress-free", "atoms_in_its_cell": 12, "that_cell's_r²SCAN+rVV10_edges_A": [5.269, 5.059, 5.081], "angles_deg": [90.0, 90.0, 90.0], "gaps_eV": {"r²SCAN+rVV10": 4.39, "PBEsol": 3.83, "LDA": 3.79, "RPBE": 3.93, "TASK": 5.1, "HSE06": 5.53}, "the_polar_phase's_r²SCAN+rVV10_polarisation_across_the_film_uC_per_cm2": 54.3, "its_PBEsol_optical_permittivity": 5.43}, "the_electrodes": {"crystal": "rock-salt TiN", "face": "Ti-ended TiN(111)", "r²SCAN+rVV10_bulk_a_b_c_A": [4.222, 4.222, 4.222], "principal_strains_to_fit_the_film_percent": [1.9, 1.7], "atomic_planes": 7, "atoms_in_its_first_plane": {"Ti": 10}}, "on_switching": {"about": "The downward state is the upward one inverted. Each polarity has its own lowest interfaces, so these include any change in their bonding or registry, which a real electrode may not follow. The effective screening length is ε₀ times the barrier's change over the displacement field's, and is negative where that bonding outweighs the imperfect screening.", "either_electrode": {"electron_barrier_with_the_polarisation_pointing_away_less_towards_it_eV": {"r²SCAN+rVV10": 0.58, "PBEsol": 0.44, "LDA": 0.42, "RPBE": 0.49, "TASK": 0.8, "the_methods_agree_in_sign": "yes", "PBEsol_on_a_finer_k-mesh": 0.44, "r²SCAN+rVV10_with_spin": 0.52}, "r²SCAN+rVV10_effective_screening_length_A": 0.057}}, "polarised_upwards": {"outcome": "It stays polar, with 85% of the bulk's polarisation across its middle.", "between_the_outermost_cation_planes_A": 17.58, "barriers_at_the_bottom_and_top_eV": {"HSE06's edges on r²SCAN+rVV10's line-up": {"for_electrons": [1.24, 0.67], "for_holes": [4.33, 4.91]}, "r²SCAN+rVV10": {"for_electrons": [0.83, 0.26], "for_holes": [3.61, 4.18]}, "PBEsol": {"for_electrons": [0.7, 0.26], "for_holes": [3.17, 3.61]}, "LDA": {"for_electrons": [0.68, 0.26], "for_holes": [3.15, 3.58]}, "RPBE": {"for_electrons": [0.72, 0.23], "for_holes": [3.25, 3.75]}, "TASK": {"for_electrons": [0.99, 0.19], "for_holes": [4.15, 4.96]}, "PBEsol_on_a_finer_k-mesh": {"for_electrons": [0.7, 0.26], "for_holes": [3.17, 3.61]}, "r²SCAN+rVV10_with_spin": {"for_electrons": [0.79, 0.26], "for_holes": [3.65, 4.17]}}, "upward_field_in_the_film_MV_per_cm": {"r²SCAN+rVV10": -3.3, "PBEsol": -2.5, "LDA": -2.4, "RPBE": -2.8, "TASK": -4.6}, "r²SCAN+rVV10_in_the_middle": {"upward_polarisation_of_its_structure_at_no_field_uC_per_cm2": 46.1, "upward_displacement_field_uC_per_cm2": 44.5, "strain_across_the_film_percent": 0.2}, "r²SCAN+rVV10_cation_planes_from_the_bottom": {"height_A": [0.0, 2.49, 5.05, 7.59, 10.14, 12.68, 15.25, 17.58], "cations'_offset_above_their_layer's_anions_A": [null, 0.23, 0.25, 0.25, 0.25, 0.24, 0.23, null], "that_offset_in_the_bulk_A": [0.29, 0.29, 0.29, 0.29, 0.29, 0.29, 0.29, 0.29], "states_at_the_Fermi_level_per_eV_and_cation": [0.24, 0.02, 0.0026, 0.0013, 0.005, 0.053, 0.1, 0.33], "nearest_phase_of_each_pair_of_neighbouring_layers": ["polar upwards", "polar upwards", "polar upwards", "polar upwards", "polar upwards", "polar upwards", "polar upwards, but distorted"], "cations'_mean_Bader_charge_e": [2.2, 2.67, 2.68, 2.68, 2.68, 2.67, 2.64, 1.9]}, "r²SCAN+rVV10_interfaces": {"bottom": {"outermost_cations_to_the_electrode's_first_plane_A": 2.77, "that_plane's_buckling_A": 0.17, "outermost_non-metals'_heights_beyond_those_cations_A": {"O": [1.44, 1.47, 1.52, 1.54, 1.62, 1.64]}, "contacts_from_the_film_to_the_electrode": [{"pair": "O–Ti", "per_nm2": 22.5, "shortest_and_mean_A": [2.07, 2.15]}, {"pair": "Zr–Ti", "per_nm2": 26.3, "shortest_and_mean_A": [2.91, 3.45]}], "Bader_charge_of_the_electrode's_nearer_half_e_per_nm2": 5.9, "outermost_non-metals'_mean_Bader_charges_e": {"O": -1.41}, "search": "PET-MAD relaxed 192 structures, and DFT tried 4. In J/m² over the chosen one they had 0.03, 0.00, 0.02, 0.06 in r²SCAN+rVV10, roughly, and -0.03, 0.00, 0.00, 0.08 on PET-MAD."}, "top": {"outermost_cations_to_the_electrode's_first_plane_A": 2.6, "that_plane's_buckling_A": 0.28, "outermost_non-metals'_heights_beyond_those_cations_A": {"O": [1.28, 1.29, 1.32, 1.33, 1.52, 1.52]}, "contacts_from_the_film_to_the_electrode": [{"pair": "O–Ti", "per_nm2": 22.5, "shortest_and_mean_A": [2.01, 2.15]}, {"pair": "Zr–Ti", "per_nm2": 23.8, "shortest_and_mean_A": [2.74, 3.24]}], "the_film_is_reconstructed_here": "Its atoms under the outermost cations lie up to 0.7 Å from the bulk's sites.", "Bader_charge_of_the_electrode's_nearer_half_e_per_nm2": 5.74, "outermost_non-metals'_mean_Bader_charges_e": {"O": -1.42}, "search": "PET-MAD relaxed 192 structures, and DFT tried 4. In J/m² over the chosen one they had 0.04, 0.00, 0.00, 0.06 in r²SCAN+rVV10, roughly, and -0.00, 0.00, 0.04, 0.44 on PET-MAD."}}, "r²SCAN+rVV10_structure": {"formula": "O96Zr48Ti40N30", "cell_A": [[5.269, 0.0, 0.0], [0.0, 15.177, 0.0], [-1.371, -7.592, 30.023]], "only_these_atoms_are_printed": "those from 0.7 Å inside the outermost cations' planes to 3.7 Å outside", "atoms_x_y_z_A": "Ti 0.70 4.53 -2.87; Ti 3.34 3.03 -2.84; Ti 3.23 6.06 -2.81; Ti 3.31 12.17 -2.78; Ti 0.58 7.55 -2.77; Ti 0.70 10.54 -2.77; Ti 0.58 1.54 -2.75; Ti 3.20 9.08 -2.74; Ti 0.66 13.66 -2.71; Ti 3.32 0.02 -2.70; O 4.20 4.54 -1.64; O 1.53 3.11 -1.62; O 4.03 7.53 -1.54; O 1.47 6.04 -1.52; O 4.12 1.61 -1.47; O 1.42 8.95 -1.44; Zr 5.15 15.10 -0.04; Zr 2.50 7.58 -0.04; Zr 5.20 10.08 0.00; Zr 2.62 2.43 0.01; Zr 2.51 12.64 0.02; Zr 5.26 5.02 0.05; Zr 5.13 2.22 17.57; Zr 2.54 0.05 17.57; Zr 5.18 7.48 17.57; Zr 2.49 5.31 17.57; Zr 4.96 12.61 17.59; Zr 2.34 10.07 17.59; O 3.51 1.64 18.86; O 0.88 5.91 18.86; O 3.83 10.78 18.89; O 1.19 11.94 18.91; O 0.93 3.11 19.10; O 3.57 4.44 19.10; Ti 4.52 15.15 20.01; Ti 1.89 7.59 20.01; Ti 1.87 1.51 20.16; Ti 4.57 9.12 20.16; Ti 1.93 13.60 20.16; Ti 4.51 6.04 20.17; Ti 2.01 10.64 20.26; Ti 4.65 12.08 20.26; Ti 4.43 3.07 20.28; Ti 1.80 4.49 20.28; N 0.18 13.66 21.26; N 0.11 1.49 21.27; N 2.80 15.16 21.27; N 2.83 9.07 21.27; N 0.17 7.57 21.27"}}, "notes_on_the_results": {"doubts": ["In this stack, in r²SCAN+rVV10 a band edge at a face is within 0.3 eV of the Fermi level or past it, so carriers may spill into the film and screen it more than they would with the true gap.", "In this stack, the top face's electron barrier hardly rises from PBEsol to r²SCAN+rVV10, though the gap does, so electrons in the film probably pin it, and its value with HSE06's edges may be too high."]}, "run_times": ["r²SCAN+rVV10 relaxation of the film's bulk crystal in VASP (12 atoms): 608 s on 32 vCPUs (AMD EPYC).", "r²SCAN+rVV10, PBEsol, LDA, RPBE, TASK band edges of the film's bulk crystal in VASP (12 atoms): 92 s on 32 vCPUs (AMD EPYC).", "HSE06 band edges of the film's bulk crystal in VASP (12 atoms): 2,387 s on 32 vCPUs (AMD EPYC).", "r²SCAN+rVV10 Berry phases and PBEsol optical permittivity of the film's bulk crystal in VASP (12 atoms): 736 s on 32 vCPUs (AMD EPYC).", "r²SCAN+rVV10 relaxation of an electrode's bulk crystal in VASP (8 atoms): 752 s on 16 vCPUs (AMD EPYC).", "search for an interface's structure with the learned potential PET-MAD, 2 runs (142 atoms): 797 to 816 s each on 32 vCPUs (AMD EPYC).", "first relaxation of a capacitor with the learned potential PET-MAD, 8 runs (178 to 214 atoms): 14 to 28 s each on 8 vCPUs (AMD EPYC, Intel Xeon).", "r²SCAN+rVV10 relaxation of a capacitor in VASP, with steps from PET-MAD, 8 runs (178 to 214 atoms): 2,758 to 12,395 s each on 32 vCPUs (AMD EPYC, Intel Xeon).", "r²SCAN+rVV10 single point of a capacitor in VASP, with Bader charges by critic2 (214 atoms): 2,128 s on 32 vCPUs (Intel Xeon).", "PBEsol, LDA, RPBE single points of a capacitor in VASP (214 atoms): 2,967 s on 32 vCPUs (AMD EPYC).", "PBEsol single point of a capacitor in VASP (214 atoms): 3,545 s on 32 vCPUs (AMD EPYC).", "r²SCAN+rVV10 single point of a capacitor with spin in VASP (214 atoms): 5,208 s on 32 vCPUs (AMD EPYC).", "TASK single point of a capacitor in VASP (214 atoms): 2,896 s on 32 vCPUs (AMD EPYC).", "r²SCAN+rVV10 band edges and Berry phase of a crystal that repeats the film's middle in VASP (12 atoms): 106 s on 32 vCPUs (AMD EPYC)."]}